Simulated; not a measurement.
{"material": "amorphous Sb₃₅Te₆₅", "family": "selector and phase-change alloys", "design": {"base": "Sb", "second": "Te", "second_percent": 65, "third": null, "third_percent": 0, "fourth": null, "fourth_percent": 0}, "nominal_atomic_percent": {"Sb": 35.0, "Te": 65.0}, "method": "One cell of this glass, which learned potentials quenched from the melt and DFT then relaxed. One cell's values scatter about the glass's. The melts were cooled under a load, which was chosen to bring six trial glasses near their measured densities. So fast a quench leaves more disorder than a real glass has, and the composition may really crystallise or unmix. VASP then calculated the cells in r²SCAN+rVV10 at one k-point, without spin. A cell counts as relaxed if no force is over 0.15 eV/Å. A learned potential proposes how the ions follow a strain or a field, and directions in which it slides are pinned. That can leave one cell's modulus a fifth too high. The moduli are Voigt's averages, an upper bound. Neighbours are counted within 0.4 Å of the sum of their covalent radii but not across four-membered rings, and their means are over the atoms. The mean bond length averages each kind of bond's median. The formation energy is from the elements' crystals and molecules, whose runs had their own cutoff and k-meshes, with no correction. The electrons' responses are plain r²SCAN's. The spectrum is of independent electrons on a finer mesh, with the empty bands raised by HSE06's shift. Tauc's line is fitted where α is 100,000 to 400,000 per cm. The index is at 1550 nm, from that spectrum alone. The index leaves out the defects' absorption, below the Tauc gap or under 0.25 eV in r²SCAN. A nearly gapless cell's index can be a fifth from the others'.", "check_against_measurements": {"summary": "Against measurements on chalcogenide films and glasses, this method's mean error, and its root-mean-square error in a change, were: density 3% low and 4% (32 cases, and 1 with no value); Young's modulus 14% low and 20% (32 cases); index 7% high and 11% (18 cases); dielectric constant κ 4% high and 24% (8 cases, and 2 with no value); Tauc gap 22% low and 29% (27 cases). Over amorphous materials of all sorts, they were 1% high and 2% for 50 bond lengths, and 1% high and 13% for 53 coordination numbers. Between like materials the Tauc gap did no better than predicting no change. There were too few cases to judge dielectric constant κ. No formation energy or thermal conductivity was compared.", "properties": {"density": {"bar": "met", "least_change_taken_as_resolved": "10%"}, "Young's modulus": {"bar": "missed, with an error in a change of 20%, against a bar of 13% and 44% for predicting no change", "least_change_taken_as_resolved": "22%"}, "refractive index": {"bar": "missed, with an error in a change of 11%, against a bar of 3.5% and 22% for predicting no change", "least_change_taken_as_resolved": "13%"}, "mean bond length": {"bar": "missed, with an error in a change of 2.7% among films, against a bar of 2% and 22% for predicting no change", "least_change_taken_as_resolved": "4%"}, "mean coordination number": {"bar": "missed, with an error in a change of 13% (15% among films), against a bar of 10% and 69% for predicting no change", "least_change_taken_as_resolved": "17%"}}, "failed": {"Tauc gap, between like materials": "an error in a change of 29%, against a bar of 9% and 24% for predicting no change"}}, "atoms_in_the_cell": {"Sb": 34, "Te": 64}, "density_g_per_cm3": 5.909, "youngs_modulus_gpa": 20.051, "mean_coordination": 2.612, "mean_bond_length_angstrom": 2.905, "formation_energy_ev_per_atom": 0.027, "refractive_index": 5.131, "tauc_gap_ev": 0.561, "bulk_modulus_gpa": 17.881, "shear_modulus_gpa": 7.635, "hse06_gap_between_levels_at_gamma_ev": 0.289, "failures": ["It gave no response to a field. Its gap in r²SCAN is under 0.25 eV, which is too narrow for a finite field."], "structure_from_the_learned_potential": {"cubic_cell_side_angstrom": 14.909, "positions_angstrom": {"Sb": [[11.149, 9.586, 6.84], [6.283, 5.987, 14.37], [4.3, 2.668, 4.835], [1.6, 3.605, 9.775], [12.393, 14.338, 9.115], [9.151, 7.804, 2.69], [2.763, 11.559, 13.531], [14.851, 9.445, 0.496], [2.825, 7.755, 8.189], [0.546, 1.136, 13.042], [8.117, 11.922, 8.902], [4.55, 14.87, 8.628], [3.422, 12.948, 5.094], [6.823, 10.156, 0.043], [12.674, 3.524, 9.631], [9.313, 12.197, 0.926], [7.688, 4.743, 2.755], [14.778, 5.188, 2.949], [5.127, 9.259, 11.452], [1.577, 11.6, 9.156], [12.982, 12.967, 13.018], [12.279, 12.33, 1.283], [5.667, 5.312, 9.799], [14.443, 7.051, 12.249], [11.269, 9.853, 10.94], [11.632, 6.444, 6.77], [11.748, 12.026, 4.113], [2.834, 10.527, 1.999], [6.451, 13.741, 12.504], [5.676, 2.698, 11.92], [1.072, 0.434, 2.444], [11.576, 0.701, 4.863], [13.131, 2.993, 5.816], [7.511, 1.208, 0.784]], "Te": [[5.638, 11.225, 7.68], [8.312, 4.222, 9.301], [11.22, 1.37, 10.836], [10.853, 4.471, 0.518], [9.068, 10.505, 3.392], [6.18, 14.005, 6.386], [12.544, 8.033, 1.344], [1.774, 8.442, 3.578], [8.883, 7.264, 5.949], [8.962, 14.579, 13.752], [3.006, 5.803, 11.278], [7.617, 4.69, 5.707], [12.095, 5.207, 4.098], [6.931, 1.62, 5.127], [7.615, 10.691, 12.256], [3.86, 0.1, 3.146], [4.88, 0.807, 13.916], [14.539, 5.896, 7.94], [9.9, 12.368, 6.73], [2.814, 1.412, 11.089], [14.204, 10.13, 12.686], [5.696, 9.115, 5.094], [14.658, 13.858, 10.922], [4.872, 12.64, 0.187], [1.919, 9.02, 10.57], [6.938, 6.961, 11.77], [1.379, 5.765, 5.793], [4.855, 5.446, 5.814], [10.695, 12.726, 11.117], [0.899, 13.516, 14.553], [12.311, 0.909, 13.711], [5.382, 11.118, 3.182], [9.702, 2.545, 2.279], [10.718, 3.579, 7.265], [1.625, 2.497, 0.552], [12.754, 0.162, 1.594], [1.049, 12.082, 3.54], [11.719, 6.87, 9.964], [0.947, 2.792, 4.231], [13.583, 3.646, 0.779], [11.967, 7.025, 13.673], [7.907, 3.557, 13.561], [7.126, 0.594, 10.295], [4.263, 2.683, 7.876], [3.115, 6.226, 2.62], [13.1, 9.656, 4.656], [6.238, 7.488, 2.811], [3.782, 4.497, 13.582], [10.031, 0.537, 7.287], [5.282, 3.52, 2.015], [5.689, 8.056, 8.544], [1.187, 7.062, 14.541], [10.06, 5.028, 11.317], [2.205, 10.126, 6.803], [14.368, 1.645, 8.281], [13.156, 9.988, 8.824], [3.82, 12.392, 10.98], [14.564, 3.961, 11.953], [9.049, 9.267, 9.197], [8.182, 13.958, 2.767], [8.748, 7.925, 14.731], [1.945, 14.163, 7.245], [4.476, 8.621, 14.316], [13.64, 13.821, 5.482]]}}, "structure_relaxed_by_dft": {"cubic_cell_side_angstrom": 15.122, "positions_angstrom": {"Sb": [[11.614, 9.556, 6.862], [6.364, 6.15, 14.386], [4.476, 2.783, 4.905], [1.569, 3.496, 9.77], [12.532, 14.41, 9.592], [9.398, 7.967, 2.499], [2.755, 11.715, 13.894], [15.075, 9.363, 0.435], [2.912, 7.953, 8.269], [0.508, 1.011, 13.482], [8.454, 12.176, 9.083], [4.317, 0.031, 8.873], [3.511, 13.203, 5.179], [6.82, 10.387, 15.122], [12.67, 3.402, 9.747], [9.36, 12.456, 0.91], [7.919, 4.876, 2.658], [15.032, 5.095, 3.1], [5.25, 9.638, 11.479], [1.704, 11.761, 9.416], [13.413, 12.926, 13.402], [12.298, 12.446, 1.26], [5.667, 5.502, 9.805], [14.737, 6.7, 12.356], [11.626, 9.989, 10.962], [11.751, 6.577, 7.003], [11.937, 12.163, 4.144], [2.787, 10.586, 2.105], [6.565, 14.069, 12.777], [5.577, 2.766, 12.068], [1.174, 0.526, 2.593], [11.671, 0.851, 4.907], [13.245, 3.07, 6.014], [7.682, 1.277, 0.837]], "Te": [[5.892, 11.534, 8.09], [8.196, 4.13, 9.472], [11.221, 1.353, 11.033], [11.044, 4.548, 0.511], [9.283, 10.64, 3.322], [6.154, 14.189, 6.734], [12.66, 8.019, 1.131], [2.159, 8.469, 3.915], [9.067, 7.342, 5.906], [9.168, 14.888, 14.007], [2.783, 5.814, 11.268], [7.836, 4.708, 5.668], [12.378, 5.303, 4.258], [7.015, 1.627, 5.277], [7.688, 10.983, 12.456], [3.974, 0.185, 3.241], [4.995, 0.945, 14.185], [14.549, 5.916, 8.051], [9.649, 12.696, 6.505], [2.831, 1.468, 11.288], [14.665, 10.268, 12.909], [5.946, 9.416, 5.004], [14.897, 13.997, 11.171], [4.897, 12.891, 0.217], [2.064, 9.126, 10.721], [6.924, 7.166, 11.768], [1.195, 5.892, 5.913], [5.202, 5.535, 5.816], [10.936, 12.733, 11.595], [0.914, 13.687, 15.002], [12.673, 0.802, 14.154], [5.39, 11.413, 3.151], [9.876, 2.683, 2.298], [10.778, 3.509, 7.409], [1.605, 2.544, 0.58], [12.956, 0.055, 1.703], [1.157, 12.32, 3.58], [11.689, 6.832, 10.005], [0.913, 2.783, 4.479], [13.746, 3.697, 0.838], [12.159, 7.012, 13.692], [7.962, 3.761, 13.704], [7.008, 0.594, 10.465], [4.136, 2.71, 7.951], [3.199, 6.292, 2.608], [13.458, 9.886, 4.684], [6.476, 7.683, 2.891], [3.726, 4.658, 13.608], [10.219, 0.237, 7.298], [5.53, 3.631, 2.05], [5.788, 8.069, 8.416], [1.187, 6.951, 14.729], [9.864, 5.029, 11.48], [2.444, 10.447, 7.007], [14.396, 1.519, 8.454], [13.434, 10.478, 8.821], [3.884, 12.622, 11.335], [14.687, 3.792, 12.047], [9.352, 9.487, 9.317], [8.293, 14.261, 2.795], [8.783, 8.068, 14.787], [1.856, 14.263, 7.346], [4.486, 8.92, 14.221], [13.768, 14.167, 5.216]]}}, "run_times": ["melt and quench on a learned NEP in LAMMPS, and an anneal on PET-MAD-S 1.6, 6 runs (97 to 102 atoms): 1,149 to 1,342 s each on 4 vCPUs (AMD EPYC).", "r²SCAN+rVV10 relaxation in VASP, 6 runs (97 to 102 atoms): 939 to 1,903 s each on 16 vCPUs (AMD EPYC, Intel Xeon).", "a step, with no result, 4 runs: 70 to 132 s each on 16 vCPUs (AMD EPYC, Intel Xeon).", "r²SCAN+rVV10 elastic constants in VASP, 6 runs (97 to 102 atoms): 993 to 1,885 s each on 16 vCPUs (AMD EPYC, Intel Xeon).", "HSE06 levels in VASP, 4 runs (97 to 102 atoms): 180 to 249 s each on 16 vCPUs (AMD EPYC, Intel Xeon).", "r²SCAN optical spectrum in VASP, 4 runs (97 to 102 atoms): 774 to 1,407 s each on 16 vCPUs (AMD EPYC)."]}